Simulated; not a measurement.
{"step": "W(CH3C(CH2)(CH3)N)((CH3)3CN)* → W((CH3)3CN)* + CH3C(CH2)(CH3)N*", "face": "W(110)", "about": "Part of a network of reactions for the thermal atomic layer deposition of W on itself. The slab was cut from the crystal at rev-vdW-DF2's lattice (a = 3.172 Å), and is 6.7 Å thick, with its lowest 50% of atoms held. In rev-vdW-DF2's tests of this slab with Cl, CO and an adatom, a finer k-mesh than the energies' moved an energy of adsorption by up to 0.04 eV (2.1%), a wider cell (where the site was the same) by 0.010 eV (0.5%), and more held layers by 0.02 eV (0.8%), where the percentages are of those energies' mean size.", "method": "Plane-wave PAW DFT in our DFT code. rev-vdW-DF2 made the structures and vibrations, from starts that learned potentials proposed, and r²SCAN+rVV10, optB88-vdW and RPBE are single points on those structures. optB88-vdW is close kin to rev-vdW-DF2, so their agreement shows little, and RPBE has no dispersion, so it binds large fragments too weakly. A star marks what is adsorbed. Each fragment is alone in its cell on a clean face, where a film that grows is crowded and rough. Energies are electronic, with no zero-point energy unless they say so. The slab is W100, with its lowest 50 atoms held, in a cell of 1.78 nm² by 27.5 Å, with a dipole correction. Its k-mesh is 2×2 shifted for structures and 3×3 shifted for energies, which are extrapolated from a Gaussian smearing of 0.2 eV. Each energy had a search for lower electronic states. rev-vdW-DF2's also tested for a magnet, and the other methods have spin only where it found one. Wavenumbers are with the slab held still, so by the reduced mass the stretch of a bond to one of its atoms is too low, by up to about half where that atom is much the lighter. Reactants and products are each at their lowest found, and apart, from runs that aren't among those timed here. Atoms count as bonded within 1.22 times the sum of their covalent radii plus 0.1 Å, and hollows of different stacking aren't told apart.", "search": "The learned potential PET-MAD began 18 scans and 40 guesses with the bonds half made, and refined the lowest, which it also tried at 24 other places. Another learned potential climbed from 32 copies of the lowest tops. DFT tried 3 of the lowest paths, and a lower one may exist. Moves between sites and conformers are taken to be faster than the step. One calculator jumped between all these structures, which is the likely cause of any warning on its trajectory's energy.", "known_errors": ["Against 15 barriers of small molecules on Ru, Rh, Ir and NiAl, derived from measurements (three are those of functionals that match molecular beams, one of them RPBE), the mean absolute error was 0.41 eV (46% of the mean size) in rev-vdW-DF2, 0.50 (55%) in r²SCAN+rVV10, 0.35 (39%) in optB88-vdW and 0.16 (18%) in RPBE. On average rev-vdW-DF2 put the 7 from the gas 0.56 eV (77%) too low, the 5 splittings on the surface 0.29 eV (31%) too low and the 3 recombinations 0.28 eV (22%) too high. In rev-vdW-DF2, 29 differences between them of over 0.2 eV (0.87 on average) were 58% off, and 86% had the right sign. So rev-vdW-DF2 missed our pass mark (0.2 eV and 25%, with differences under 50% off and 85% right in sign). RPBE met it. Trends between faces are barely tested. No measured case had a halogen, a precursor or a large ligand, or was on Mo or a silicide.", "In all 26 whole reactions that were checked against tabulated enthalpies (of metal halides, carbonyls and RuO₄), all four methods put the way from the gaseous precursor to the film too far uphill, by a mean 1.6 to 1.9 eV a molecule (47% to 57% of the mean size). Their spread doesn't show this error, and how it's shared among the steps is unknown.", "A random 162 steps were searched again on PET-MAD alone, about three times as hard and from another seed. In rev-vdW-DF2 its top was over 0.1 eV lower (about 14% of a typical barrier) in 24, and that much higher in 11. Only 10 of the lower ones were converged saddles that lead to the products, and those were at most 0.5 eV lower.", "As a test of the program alone, VASP made r²SCAN+rVV10 single points on the same structures for 1099 steps of smaller fragments without spin. Its barriers differed from our DFT code's by a mean 0.004 eV (0.6% of their mean size), and by at most 0.03."], "outcome": "The top is a saddle that was converged on DFT's forces, with a negative curvature along its mode. DFT relaxations from its two sides gave the structures before and after it. Those could stop at 0.05 eV/Å, so either may be a shelf and no true minimum.", "top_above_the_reactants_eV": {"rev-vdW-DF2": 0.86, "r²SCAN+rVV10": 1.01, "optB88-vdW": 0.74, "RPBE": 0.4, "range": "0.61 eV, 81% of their mean size (0.27 eV without RPBE)"}, "reaction_energy_eV": {"rev-vdW-DF2": -0.15, "r²SCAN+rVV10": -0.23, "optB88-vdW": -0.17, "RPBE": -0.37, "range": "0.22 eV, 96% of their mean size (0.08 eV without RPBE)", "signs": "agree"}, "rates": {"about": "By transition-state theory, at kT/h over the highest in free energy of the top and the two sides, with no tunnelling, diffusion or count of equivalent paths. Where two fragments meet, a constant is per site, and is to be multiplied by both coverages. The adsorbate's atoms vibrate harmonically on a rigid slab, with imaginary modes and those under 50 cm⁻¹ raised to that, which understates the entropy of what is loosely bound.", "°C": [200, 300, 400], "forward": {"rev-vdW-DF2_zero_point_change_to_the_top_eV": -0.04, "rev-vdW-DF2_prefactor_over_the_top_at_300_°C_per_s": "1.4e+14", "log10_rate_constant_per_s": {"rev-vdW-DF2": [5.2, 6.9, 8.0], "r²SCAN+rVV10": [3.6, 5.5, 6.9], "optB88-vdW": [6.5, 7.9, 8.9], "RPBE": [10.2, 10.9, 11.5], "range": [6.6, 5.4, 4.6], "range_without_RPBE": [2.9, 2.4, 2.0]}}, "backward": {"rev-vdW-DF2_zero_point_change_to_the_top_eV": -0.05, "rev-vdW-DF2_prefactor_over_the_top_at_300_°C_per_s": "4.4e+13", "log10_rate_constant_per_s": {"rev-vdW-DF2": [3.3, 5.2, 6.5], "r²SCAN+rVV10": [0.8, 3.1, 4.7], "optB88-vdW": [4.3, 6.0, 7.2], "RPBE": [5.9, 7.3, 8.3], "range": [5.1, 4.2, 3.6], "range_without_RPBE": [3.5, 2.9, 2.5]}}}, "in_rev-vdW-DF2": {"apart": {"W(CH3C(CH2)(CH3)N)((CH3)3CN)*": "W to 4 W; C to 2 W; H to 1 W; N to 3 W (×2)", "W((CH3)3CN)*": "W to 4 W; N to 3 W", "CH3C(CH2)(CH3)N*": "C to 2 W; H to 1 W; N to 3 W"}, "along_the_path": {"before": {"eV_against_the_top_on_the_structures_mesh": -0.76, "parting_W1–C2_Å": 2.17, "bonded": "W to 4 W; N to 3 W; N to 1 W"}, "top": {"eV_against_the_top_on_the_structures_mesh": 0.0, "parting_W1–C2_Å": 3.19, "bonded": "W to 4 W; C to 2 W; N to 3 W; N to 1 W"}, "after": {"eV_against_the_top_on_the_structures_mesh": -0.17, "parting_W1–C2_Å": 3.61, "bonded": "W to 4 W; C to 2 W; H to 1 W; N to 3 W; N to 1 W"}}, "at_the_top": {"bonds_to_the_slab_Å": {"W1–W(s)": [2.56, 2.58, 2.83, 2.88], "C2–W(s)": [2.37, 2.57], "N14–W(s)": [2.05, 2.1, 2.14], "N28–W(s)": [1.98]}, "own_bonds_Å": {"C2–H3": 1.14, "C2–C5": 1.57, "C5–C6": 1.53, "C5–C10": 1.53, "C5–N14": 1.49, "C15–C19": 1.54, "C19–C20": 1.53, "C19–C24": 1.53, "W1–N28": 1.94, "C19–N28": 1.47}, "bader_charge_e": -1.8, "bader_charges_e": {"W1": 0.38, "C2": -0.41, "C5": 0.34, "C6": 0.01, "C10": 0.02, "N14": -1.28, "C15": -0.03, "C19": 0.36, "C20": 0.02, "C24": 0.02, "N28": -1.17}, "work_function_eV": {"clean": 5.04, "with_it": 3.96}, "d_band_centre_of_the_bonded_atoms_when_clean_eV": 0.01, "largest_move_of_a_slab_atom_Å": 0.25, "wavenumbers_cm-1": "248i 42 49 56 89 91 98 126 154 165 167 215 220 224 241 250 255 273 281 286 331 339 382 394 418 448 491 496 527 584 624 758 768 865 891 896 905 926 947 967 976 993 995 1001 1033 1120 1155 1157 1193 1195 1199 1276 1327 1335 1338 1360 1361 1411 1415 1415 1416 1420 1433 1434 1439 1441 1446 2483 2871 2905 2913 2916 2921 2931 2941 2977 2982 2985 2990 2992 3006 3009 3011 3012", "structure_Å": "W1 0.00 0.00 2.01; C2 -2.14 2.36 2.14; H3 -1.82 1.38 2.63; H4 -1.42 3.10 2.54; C5 -3.60 2.67 2.60; C6 -4.24 1.51 3.36; H7 -4.16 0.57 2.79; H8 -3.74 1.38 4.34; H9 -5.31 1.71 3.54; C10 -3.66 3.95 3.45; H11 -3.14 3.79 4.40; H12 -4.71 4.21 3.65; H13 -3.19 4.79 2.93; N14 -4.30 2.89 1.30; C15 1.12 -0.83 4.58; H16 1.44 -1.06 5.61; H17 0.08 -1.18 4.48; H18 1.16 0.27 4.46; C19 2.04 -1.52 3.54; C20 3.48 -1.03 3.70; H21 4.13 -1.52 2.95; H22 3.86 -1.29 4.70; H23 3.54 0.06 3.56; C24 1.96 -3.04 3.70; H25 2.31 -3.34 4.71; H26 0.93 -3.41 3.56; H27 2.61 -3.54 2.96; N28 1.55 -1.15 2.20; W(s) -0.98 -1.34 0.04; W(s) -1.77 1.23 0.09; W(s) 1.78 -1.32 0.25; W(s) 0.92 1.31 0.02; W(s) -2.77 3.77 0.09; W(s) -5.60 3.89 0.07; W(s) -4.62 1.25 0.03"}}, "notes": ["Whatever has over nine atoms other than H is in a wider cell than the rest. Each energy is taken against its own cell's clean slab."], "doubts": ["Some of these results are doubtful; see the notes after them."], "notes_on_the_results": {"doubts": ["W(CH3C(CH2)(CH3)N)((CH3)3CN)* has a ligand that touches its W only by another atom than the usual N, which is 3.41 Å away.", "W((CH3)3CN)* has a ligand that touches its W only by another atom than the usual N, which is 3.53 Å away.", "W((CH3)3CN)* is 0.68 eV higher in rev-vdW-DF2 in the lowest pose found with no bond past the usual limit."]}, "run_times": ["a search for a fragment's poses with the learned potential PET-MAD (128 atoms): 778 s on 16 vCPUs (AMD EPYC).", "a search for a step's saddles with the learned potential PET-MAD (128 atoms): 3,132 s on 16 vCPUs (Intel Xeon).", "rev-vdW-DF2 search for a saddle and its ends in our DFT code, with the learned potential PET-MAD choosing the steps, 2 runs (128 atoms): 1,408 to 2,175 s each on 16 vCPUs (AMD EPYC).", "rev-vdW-DF2 relaxation of a slab in our DFT code (100 atoms): 89 s on 16 vCPUs (AMD EPYC).", "rev-vdW-DF2 single point on a slab in our DFT code, with a search for lower electronic states, 2 runs (100 atoms): 181 to 1,308 s each on 16 vCPUs (AMD EPYC, Intel Xeon).", "r²SCAN+rVV10 single point on a slab in our DFT code, with a search for lower electronic states, 2 runs (100 to 128 atoms): 467 to 1,417 s each on 16 vCPUs (AMD EPYC, Intel Xeon).", "optB88-vdW single point on a slab in our DFT code, with a search for lower electronic states, 2 runs (100 to 128 atoms): 272 to 369 s each on 16 vCPUs (Intel Xeon).", "RPBE single point on a slab in our DFT code, with a search for lower electronic states, 2 runs (100 to 128 atoms): 161 to 305 s each on 16 vCPUs (Intel Xeon).", "searches for saddles and their ends with a learned potential, and not DFT (128 atoms): 15 s on one shared H100.", "a run of our DFT code that needed more memory (128 atoms): 583 s on 16 vCPUs (Intel Xeon).", "rev-vdW-DF2 single point on a slab in our DFT code, with a search for lower electronic states (128 atoms): 922 s on 32 vCPUs (Intel Xeon).", "rev-vdW-DF2 force constants of an adsorbate by finite differences in our DFT code, 5 runs (128 atoms): 1,118 to 1,906 s each on 16 vCPUs (AMD EPYC, Intel Xeon)."]}